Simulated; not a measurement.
{"step": "cyclo[CH(SiH)CHCHCHCH]* → (Cp)* + SiH*", "abbreviations": {"Cp": "cyclopentadienyl, C5H5"}, "face": "tetragonal MoSi₂(110)", "about": "Part of a network of reactions for the thermal atomic layer deposition of MoSi2 on itself. The slab was cut from the crystal at rev-vdW-DF2's lattice (a = 3.215, c = 7.867 Å), and is 6.8 Å thick, with its lowest 50% of atoms held and Mo and Si outermost. In rev-vdW-DF2 its surface energy is 8% above that of the lowest face that was tried, (112), at chemical potentials midway between those of the film's equilibria with its two neighbouring solids. In rev-vdW-DF2's tests of this slab with Cl, CO and an adatom, a finer k-mesh than the energies' moved an energy of adsorption by up to 0.005 eV (0.2%), a wider cell (where the site was the same) by 0.007 eV (0.3%), and more held layers by 0.04 eV (2.1%), where the percentages are of those energies' mean size. The film is taken to be this form of the crystal, though it may grow in another, or be amorphous.", "method": "Plane-wave PAW DFT in our DFT code. rev-vdW-DF2 made the structures and vibrations, from starts that learned potentials proposed, and r²SCAN+rVV10, optB88-vdW and RPBE are single points on those structures. optB88-vdW is close kin to rev-vdW-DF2, so their agreement shows little, and RPBE has no dispersion, so it binds large fragments too weakly. A star marks what is adsorbed. Each fragment is alone in its cell on a clean face, where a film that grows is crowded and rough. Energies are electronic, with no zero-point energy unless they say so. The slab is Mo28Si56, with its lowest 42 atoms held, in a cell of 1.25 nm² by 25 Å, with a dipole correction. Its k-mesh is 2×2 shifted for structures and 3×3 for energies, which are extrapolated from a Gaussian smearing of 0.2 eV. Each energy had a search for lower electronic states. rev-vdW-DF2's also tested for a magnet, and the other methods have spin only where it found one. Wavenumbers are with the slab held still, so by the reduced mass the stretch of a bond to one of its atoms is too low, by up to about half where that atom is much the lighter. Reactants and products are each at their lowest found, and apart, from runs that aren't among those timed here. Atoms count as bonded within 1.22 times the sum of their covalent radii plus 0.1 Å, and hollows of different stacking aren't told apart.", "search": "The learned potential PET-MAD began 18 scans and 40 guesses with the bonds half made, and refined the lowest, which it also tried at 24 other places. Another learned potential climbed from 32 copies of the lowest tops. DFT tried 4 of the lowest paths, and a lower one may exist. Moves between sites and conformers are taken to be faster than the step. One calculator jumped between all these structures, which is the likely cause of any warning on its trajectory's energy.", "known_errors": ["Against 15 barriers of small molecules on Ru, Rh, Ir and NiAl, derived from measurements (three are those of functionals that match molecular beams, one of them RPBE), the mean absolute error was 0.41 eV (46% of the mean size) in rev-vdW-DF2, 0.50 (55%) in r²SCAN+rVV10, 0.35 (39%) in optB88-vdW and 0.16 (18%) in RPBE. On average rev-vdW-DF2 put the 7 from the gas 0.56 eV (77%) too low, the 5 splittings on the surface 0.29 eV (31%) too low and the 3 recombinations 0.28 eV (22%) too high. In rev-vdW-DF2, 29 differences between them of over 0.2 eV (0.87 on average) were 58% off, and 86% had the right sign. So rev-vdW-DF2 missed our pass mark (0.2 eV and 25%, with differences under 50% off and 85% right in sign). RPBE met it. Trends between faces are barely tested. No measured case had a halogen, a precursor or a large ligand, or was on Mo or a silicide.", "A random 162 steps were searched again on PET-MAD alone, about three times as hard and from another seed. In rev-vdW-DF2 its top was over 0.1 eV lower (about 14% of a typical barrier) in 24, and that much higher in 11. Only 10 of the lower ones were converged saddles that lead to the products, and those were at most 0.5 eV lower.", "As a test of the program alone, VASP made r²SCAN+rVV10 single points on the same structures for 1099 steps of smaller fragments without spin. Its barriers differed from our DFT code's by a mean 0.004 eV (0.6% of their mean size), and by at most 0.03."], "outcome": "The top is a saddle that was converged on DFT's forces, with a negative curvature along its mode. DFT relaxations from its two sides gave the structures before and after it. Those could stop at 0.05 eV/Å, so either may be a shelf and no true minimum.", "top_above_the_reactants_eV": {"rev-vdW-DF2": 0.73, "r²SCAN+rVV10": 0.78, "optB88-vdW": 0.67, "RPBE": 0.57, "range": "0.21 eV, 31% of their mean size (0.11 eV without RPBE)"}, "reaction_energy_eV": {"rev-vdW-DF2": 0.06, "r²SCAN+rVV10": -0.02, "optB88-vdW": 0.06, "RPBE": 0.0, "range": "0.08 eV, of values near zero (0.08 eV without RPBE)", "signs": "too near zero to tell"}, "rates": {"about": "By transition-state theory, at kT/h over the highest in free energy of the top and the two sides, with no tunnelling, diffusion or count of equivalent paths. Where two fragments meet, a constant is per site, and is to be multiplied by both coverages. The adsorbate's atoms vibrate harmonically on a rigid slab, with imaginary modes and those under 50 cm⁻¹ raised to that, which understates the entropy of what is loosely bound.", "°C": [200, 300, 400], "forward": {"rev-vdW-DF2_zero_point_change_to_the_top_eV": -0.03, "rev-vdW-DF2_prefactor_over_the_top_at_300_°C_per_s": "4.1e+13", "log10_rate_constant_per_s": {"rev-vdW-DF2": [6.0, 7.4, 8.4], "r²SCAN+rVV10": [5.5, 7.0, 8.1], "optB88-vdW": [6.7, 8.0, 8.9], "RPBE": [7.8, 8.9, 9.6], "range": [2.3, 1.9, 1.5], "range_without_RPBE": [1.2, 1.0, 0.8]}}, "backward": {"rev-vdW-DF2_zero_point_change_to_the_top_eV": -0.02, "rev-vdW-DF2_prefactor_over_the_top_at_300_°C_per_s": "1.7e+13", "log10_rate_constant_per_s": {"rev-vdW-DF2": [6.3, 7.6, 8.4], "r²SCAN+rVV10": [4.9, 6.4, 7.4], "optB88-vdW": [6.8, 8.0, 8.8], "RPBE": [7.3, 8.4, 9.2], "range": [2.4, 2.0, 1.8], "range_without_RPBE": [1.9, 1.6, 1.4]}}}, "in_rev-vdW-DF2": {"apart": {"cyclo[CH(SiH)CHCHCHCH]*": "Si to 1 Mo and 1 Si; C to 1 Si (×2); C to 1 Mo (×2)", "(Cp)*": "C to 1 Mo (×3); C to 1 Si (×2)", "SiH*": "Si to 2 Mo and 2 Si"}, "along_the_path": {"before": {"eV_against_the_top_on_the_structures_mesh": -0.52, "parting_Si1–C3_Å": 1.95, "bonded": "Si to 1 Mo and 2 Si; C to 1 Si; C to 1 Mo and 1 Si; C to 1 Mo (×2)"}, "top": {"eV_against_the_top_on_the_structures_mesh": 0.0, "parting_Si1–C3_Å": 2.43, "bonded": "Si to 2 Mo and 2 Si; C to 1 Si; C to 1 Mo (×2)"}, "after": {"eV_against_the_top_on_the_structures_mesh": -0.08, "parting_Si1–C3_Å": 2.94, "bonded": "Si to 2 Mo and 2 Si; C to 1 Si; C to 1 Mo (×2)"}}, "at_the_top": {"bonds_to_the_slab_Å": {"Si1–Si(s)": [2.34, 2.34], "Si1–Mo(s)": [2.71, 2.93], "C5–Si(s)": [1.99], "C7–Mo(s)": [2.44], "C9–Mo(s)": [2.42]}, "own_bonds_Å": {"Si1–H2": 1.51, "Si1–C3": 2.43, "C3–C5": 1.5, "C5–C7": 1.52, "C7–C9": 1.44, "C3–C11": 1.4, "C9–C11": 1.43}, "bader_charge_e": -0.93, "bader_charges_e": {"Si1": 0.55, "C3": -0.17, "C5": -0.5, "C7": -0.22, "C9": -0.15, "C11": -0.03}, "work_function_eV": {"clean": 4.45, "with_it": 4.1}, "d_band_centre_of_the_bonded_atoms_when_clean_eV": -0.11, "largest_move_of_a_slab_atom_Å": 0.49, "wavenumbers_cm-1": "140i 74 102 163 199 227 289 311 331 397 545 623 625 710 735 776 799 861 868 909 924 966 1025 1044 1048 1200 1215 1302 1355 1404 2043 2970 3003 3089 3104 3115", "structure_Å": "Si1 0.00 0.00 1.70; H2 -0.63 0.39 3.01; C3 1.86 -0.99 2.91; H4 1.04 -1.06 3.63; C5 2.50 -2.21 2.35; H6 2.38 -3.11 2.97; C7 3.94 -1.78 2.08; H8 4.77 -2.46 2.31; C9 4.04 -0.38 2.40; H10 4.98 0.14 2.58; C11 2.80 0.05 2.93; H12 2.61 1.06 3.30; Si(s) 1.43 -0.16 -0.14; Si(s) -1.43 0.47 -0.10; Mo(s) 0.43 2.32 -0.04; Mo(s) -0.48 -2.01 -0.05; Si(s) 2.04 -2.65 0.46; Mo(s) 3.91 -0.54 -0.02"}}, "run_times": ["a search for a fragment's poses with the learned potential PET-MAD (96 atoms): 743 s on 16 vCPUs (AMD EPYC).", "a search for a step's saddles with the learned potential PET-MAD (96 atoms): 845 s on 16 vCPUs (Intel Xeon).", "rev-vdW-DF2 search for a saddle and its ends in our DFT code, with the learned potential PET-MAD choosing the steps, 2 runs (96 atoms): 435 to 3,151 s each on 16 vCPUs (AMD EPYC, Intel Xeon).", "rev-vdW-DF2 relaxation of a slab in our DFT code (84 atoms): 23 s on 16 vCPUs (AMD EPYC).", "rev-vdW-DF2 single point on a slab in our DFT code, with a search for lower electronic states, 3 runs (84 to 96 atoms): 23 to 442 s each on 16 vCPUs (AMD EPYC, Intel Xeon).", "r²SCAN+rVV10 single point on a slab in our DFT code, with a search for lower electronic states, 2 runs (84 to 96 atoms): 89 to 110 s each on 16 vCPUs (AMD EPYC).", "optB88-vdW single point on a slab in our DFT code, with a search for lower electronic states, 2 runs (84 to 96 atoms): 34 to 100 s each on 16 vCPUs (AMD EPYC, Intel Xeon).", "RPBE single point on a slab in our DFT code, with a search for lower electronic states, 2 runs (84 to 96 atoms): 31 to 37 s each on 16 vCPUs (AMD EPYC).", "searches for saddles and their ends with a learned potential, and not DFT (96 atoms): 19 s on one shared H100.", "rev-vdW-DF2 force constants of an adsorbate by finite differences in our DFT code, 2 runs (96 atoms): 506 to 858 s each on 16 vCPUs (AMD EPYC, Intel Xeon)."]}